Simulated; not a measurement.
{"formula": "BaMo(PO4)2", "space_group": "P-1", "property": "shifts of the vibrations at Γ with pressure", "method": {"name": "harmonic modes at Γ, from force constants by displacements in r²SCAN+U, in cells with 2% less and more volume, with the shape and atoms relaxed, in the same magnetic order", "program": "The DFT code, with our own scripts for the modes and their slopes", "known_error": "We haven't tested a magnet's slopes against measurement, but in 14 insulators without moments, half of 62 measured slopes, all under 10 cm⁻¹ per GPa, were met within 0.4."}, "notes": ["A Grüneisen parameter is −d ln ν/d ln V, and a slope is that times the frequency over the bulk modulus, both at zero pressure and 0 K.", "In our tests, two codes' Grüneisen parameters differed by up to 0.15 for lines above 170 cm⁻¹, and mostly by up to 0.4 for those from 90 to 150, and none under 90 was compared. For a line near 90 cm⁻¹ that pressure softens fast, they were −5.9 and −4.4.", "Polar modes are taken at their transverse frequencies.", "The cell's angles change too, so the axes' changes needn't add up to the volume's.", "Wavevectors q are in the reciprocal axes of the conventional cell.", "The remaining notes are on the crystal's structure and ground state.", "The gap in r²SCAN+U may be too narrow, but a U on Mo or W can also open a gap in a crystal that is really a metal.", "r²SCAN+U can choose the wrong magnetic order, or give one to a crystal that really has none.", "With a U, an order of the d orbitals can distort a crystal far more than it really does."], "caution": "Some of these results are doubtful; see the notes after them.", "values": {"highest_mode_slope_cm-1_per_GPa": 3.8, "highest_mode_gruneisen_parameter": 0.18, "least_gruneisen_parameter_of_modes_from_50_cm-1": -0.4, "modes": [{"frequency_cm-1": 61, "symmetry": "Au", "allowed_in": "infrared", "gruneisen_parameter": 3.7, "slope_cm-1_per_GPa": 4.1, "kinetic_energy_and_motion": "Ba 60%, O 26%"}, {"frequency_cm-1": 69, "symmetry": "Au", "allowed_in": "infrared", "gruneisen_parameter": 1.7, "slope_cm-1_per_GPa": 2.1, "kinetic_energy_and_motion": "Ba 66%, Mo 16%"}, {"frequency_cm-1": 104, "symmetry": "Ag", "allowed_in": "Raman", "gruneisen_parameter": 1.9, "slope_cm-1_per_GPa": 3.4, "kinetic_energy_and_motion": "O 99%; turns PO₄ groups"}, {"frequency_cm-1": 128, "symmetry": "Au", "allowed_in": "infrared", "gruneisen_parameter": -0.4, "slope_cm-1_per_GPa": -0.8, "kinetic_energy_and_motion": "O 80%; turns PO₄ groups"}, {"frequency_cm-1": 139, "symmetry": "Au", "allowed_in": "infrared", "gruneisen_parameter": 2.5, "slope_cm-1_per_GPa": 6.3, "kinetic_energy_and_motion": "Ba 57%, O 31%"}, {"frequency_cm-1": 158, "symmetry": "Ag", "allowed_in": "Raman", "gruneisen_parameter": 1.6, "slope_cm-1_per_GPa": 4.6, "kinetic_energy_and_motion": "O 77%, P 23%; shifts PO₄ groups"}, {"frequency_cm-1": 186, "symmetry": "Au", "allowed_in": "infrared", "gruneisen_parameter": 1.86, "slope_cm-1_per_GPa": 6.2, "kinetic_energy_and_motion": "O 68%, Mo 19%; turns PO₄ groups"}, {"frequency_cm-1": 196, "symmetry": "Ag", "allowed_in": "Raman", "gruneisen_parameter": 1.78, "slope_cm-1_per_GPa": 6.2, "kinetic_energy_and_motion": "O 75%, P 25%; shifts PO₄ groups"}, {"frequency_cm-1": 212, "symmetry": "Ag", "allowed_in": "Raman", "gruneisen_parameter": 0.9, "slope_cm-1_per_GPa": 3.4, "kinetic_energy_and_motion": "O 73%, P 27%; shifts PO₄ groups"}, {"frequency_cm-1": 222, "symmetry": "Au", "allowed_in": "infrared", "gruneisen_parameter": 0.52, "slope_cm-1_per_GPa": 2.0, "kinetic_energy_and_motion": "O 91%; turns PO₄ groups"}, {"frequency_cm-1": 254, "symmetry": "Ag", "allowed_in": "Raman", "gruneisen_parameter": 0.9, "slope_cm-1_per_GPa": 4.1, "kinetic_energy_and_motion": "O 100%; turns PO₄ groups"}, {"frequency_cm-1": 284, "symmetry": "Au", "allowed_in": "infrared", "gruneisen_parameter": 0.59, "slope_cm-1_per_GPa": 3.0, "kinetic_energy_and_motion": "O 50%, Mo 45%"}, {"frequency_cm-1": 297, "symmetry": "Au", "allowed_in": "infrared", "gruneisen_parameter": 0.27, "slope_cm-1_per_GPa": 1.4, "kinetic_energy_and_motion": "Mo 53%, O 40%"}, {"frequency_cm-1": 357, "symmetry": "Ag", "allowed_in": "Raman", "gruneisen_parameter": 1.05, "slope_cm-1_per_GPa": 6.7, "kinetic_energy_and_motion": "O 83%, P 17%"}, {"frequency_cm-1": 396, "symmetry": "Au", "allowed_in": "infrared", "gruneisen_parameter": 0.44, "slope_cm-1_per_GPa": 3.1, "kinetic_energy_and_motion": "O 69%, Mo 25%; bends PO₄ groups"}, {"frequency_cm-1": 421, "symmetry": "Au", "allowed_in": "infrared", "gruneisen_parameter": 0.88, "slope_cm-1_per_GPa": 6.6, "kinetic_energy_and_motion": "O 72%, Mo 26%"}, {"frequency_cm-1": 421, "symmetry": "Ag", "allowed_in": "Raman", "gruneisen_parameter": 0.68, "slope_cm-1_per_GPa": 5.1, "kinetic_energy_and_motion": "O 99%; bends PO₄ groups"}, {"frequency_cm-1": 441, "symmetry": "Au", "allowed_in": "infrared", "gruneisen_parameter": 0.77, "slope_cm-1_per_GPa": 6.0, "kinetic_energy_and_motion": "O 95%; bends PO₄ groups"}, {"frequency_cm-1": 463, "symmetry": "Ag", "allowed_in": "Raman", "gruneisen_parameter": 0.69, "slope_cm-1_per_GPa": 5.7, "kinetic_energy_and_motion": "O 99%; bends PO₄ groups"}, {"frequency_cm-1": 517, "symmetry": "Au", "allowed_in": "infrared", "gruneisen_parameter": 0.21, "slope_cm-1_per_GPa": 1.9, "kinetic_energy_and_motion": "O 71%, P 29%; bends PO₄ groups"}, {"frequency_cm-1": 524, "symmetry": "Ag", "allowed_in": "Raman", "gruneisen_parameter": 0.27, "slope_cm-1_per_GPa": 2.5, "kinetic_energy_and_motion": "O 71%, P 29%; bends PO₄ groups"}, {"frequency_cm-1": 568, "symmetry": "Ag", "allowed_in": "Raman", "gruneisen_parameter": 0.06, "slope_cm-1_per_GPa": 0.6, "kinetic_energy_and_motion": "O 63%, P 37%; bends PO₄ groups"}, {"frequency_cm-1": 580, "symmetry": "Au", "allowed_in": "infrared", "gruneisen_parameter": 0.13, "slope_cm-1_per_GPa": 1.3, "kinetic_energy_and_motion": "O 59%, P 34%; bends PO₄ groups"}, {"frequency_cm-1": 651, "symmetry": "Au", "allowed_in": "infrared", "gruneisen_parameter": 0.39, "slope_cm-1_per_GPa": 4.5, "kinetic_energy_and_motion": "O 65%, P 29%; bends PO₄ groups"}, {"frequency_cm-1": 656, "symmetry": "Ag", "allowed_in": "Raman", "gruneisen_parameter": 0.47, "slope_cm-1_per_GPa": 5.5, "kinetic_energy_and_motion": "O 74%, P 26%; bends PO₄ groups"}, {"frequency_cm-1": 897, "symmetry": "Ag", "allowed_in": "Raman", "gruneisen_parameter": 0.12, "slope_cm-1_per_GPa": 1.9, "kinetic_energy_and_motion": "O 65%, P 35%; stretches P–O antisymmetrically"}, {"frequency_cm-1": 920, "symmetry": "Au", "allowed_in": "infrared", "gruneisen_parameter": 0.39, "slope_cm-1_per_GPa": 6.5, "kinetic_energy_and_motion": "O 65%, P 35%; stretches P–O antisymmetrically"}, {"frequency_cm-1": 974, "symmetry": "Au", "allowed_in": "infrared", "gruneisen_parameter": 0.15, "slope_cm-1_per_GPa": 2.6, "kinetic_energy_and_motion": "O 62%, P 38%; stretches P–O antisymmetrically"}, {"frequency_cm-1": 1002, "symmetry": "Au", "allowed_in": "infrared", "gruneisen_parameter": 0.04, "slope_cm-1_per_GPa": 0.7, "kinetic_energy_and_motion": "O 96%; stretches P–O"}, {"frequency_cm-1": 1005, "symmetry": "Ag", "allowed_in": "Raman", "gruneisen_parameter": 0.19, "slope_cm-1_per_GPa": 3.5, "kinetic_energy_and_motion": "O 73%, P 27%; stretches P–O antisymmetrically"}, {"frequency_cm-1": 1026, "symmetry": "Ag", "allowed_in": "Raman", "gruneisen_parameter": 0.04, "slope_cm-1_per_GPa": 0.8, "kinetic_energy_and_motion": "O 91%; stretches P–O"}, {"frequency_cm-1": 1095, "symmetry": "Au", "allowed_in": "infrared", "gruneisen_parameter": 0.22, "slope_cm-1_per_GPa": 4.3, "kinetic_energy_and_motion": "O 58%, P 42%; stretches P–O antisymmetrically"}, {"frequency_cm-1": 1176, "symmetry": "Ag", "allowed_in": "Raman", "gruneisen_parameter": 0.18, "slope_cm-1_per_GPa": 3.8, "kinetic_energy_and_motion": "O 58%, P 42%; stretches P–O antisymmetrically"}], "bulk_modulus_GPa": 56, "percent_change_of_axes_for_1_percent_of_volume": {"a": 0.42, "b": 0.46, "c": 0.35}}, "structure": {"cell": {"a": 4.881, "b": 4.901, "c": 7.862, "alpha": 85.58, "beta": 86.2, "gamma": 65.49}, "sites": [["Ba", "1a", 0, 0, 0], ["Mo", "1b", 0, 0, 0.5], ["P", "2i", 0.3691, 0.3729, 0.2896], ["O", "2i", 0.2295, 0.2437, 0.4383], ["O", "2i", 0.2504, 0.714, 0.3097], ["O", "2i", 0.2833, 0.7744, 0.6886], ["O", "2i", 0.3079, 0.3168, 0.1127]], "relaxed_in": "r²SCAN+U (U = 2.7 eV on Mo)", "starting_structure": "a measured one from the Crystallography Open Database"}, "ground_state": {"method": "r²SCAN+U", "program": "dft", "energy_above_hull_meV_per_atom": 0, "magnetic_order": "antiferromagnetic"}, "notes_on_the_results": {"notes": ["Those differ slightly, which adds to the error of any difference between the runs, and can by itself fail a check.", "Its harmonic spectrum, by frozen waves, leaves it unsettled whether any mode is imaginary. The lowest came out at 11i cm⁻¹ at q = (1/2, 1/2, 1/2).", "The remaining notes are on the crystal's structure and ground state.", "The crystal's relaxation began in space group C2/m with 12 atoms in the primitive cell, and didn't keep that symmetry."]}, "run_times": {"this_property": ["r²SCAN+U relaxation in a fixed cell, 9 runs (24 atoms, 128 k-points, spin-polarised): from 43 s (2 steps) to 1.8 min (8 steps) on 16 vCPUs, summing to 12 min.", "r²SCAN+U finite-difference Γ-point phonons with their ground state, 2 runs (24 atoms, 54 k-points, spin-polarised): 13 to 14 min each on 16 vCPUs (AMD EPYC).", "r²SCAN+U finite-difference Γ-point phonons with their ground state (24 atoms, 54 k-points, spin-polarised): 66 min on 16 vCPUs (AMD EPYC).", "Together these used 28 vCPU-hours."]}}